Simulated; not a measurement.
{"formula": "BaSr2MnSe4", "space_group": "Cmcm", "property": "altermagnetism and spin splitting", "method": {"name": "r²SCAN+rVV10", "program": "dft", "known_error": "Its classing of a given order agreed with a second analysis for all 137 antiferromagnets in our tests, so it is as sure as the calculated order and structure."}, "notes": ["The remaining notes are on the crystal's structure and ground state.", "Without a U, the gap in r²SCAN+rVV10 of a compound with moments on an open d shell can be several times too narrow.", "r²SCAN+rVV10 can choose the wrong magnetic order, or give one to a crystal that really has none."], "values": {"is_altermagnet": false, "largest_spin_moment_within_a_sphere_μB": 4.18}, "structure": {"cell": {"a": 4.357, "b": 14.578, "c": 15.095}, "sites": [["Ba", "4c", 0, 0.1129, 0.25], ["Sr", "8f", 0, 0.3686, 0.0522], ["Mn", "4c", 0, 0.8424, 0.25], ["Se", "4a", 0, 0, 0], ["Se", "4c", 0, 0.4371, 0.25], ["Se", "8f", 0, 0.2688, 0.6249]], "relaxed_in": "r²SCAN+rVV10", "starting_structure": "a calculated one from the Alexandria database"}, "ground_state": {"method": "r²SCAN+rVV10", "program": "dft", "energy_above_hull_meV_per_atom": 39, "magnetic_order": "antiferromagnetic"}, "notes_on_the_results": {"notes": ["In the calculated order, spins are opposed in all of the Mn–Mn pairs at 4.36 Å. The real crystal's pattern can be another.", "It isn't an altermagnet, since a translation takes one spin's atoms to the other's, which makes the two spins' bands the same at every k-point. None of the orders that were searched is one."]}}